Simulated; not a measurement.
{"film": "amorphous As₂Se₃", "guest": "Ta", "charge": "+1", "method": "Plane-wave PAW DFT in our DFT code, at Γ, in fixed periodic cells with one added atom of the guest. Many starts were proposed by a learned potential, and r²SCAN found every structure here, with a cutoff of 330 eV, coarse grids and a held total spin. Energies are single points at those structures, with a free spin and the program's search for lower electronic states, in r²SCAN, r²SCAN+rVV10 and PBEsol at 570 eV, and in HSE06 and DD-PBE0 at 510 eV. (The cutoffs are smooth, and the program's warnings quote their upper ends, 10% higher.) Another method may prefer another site, spin or path than r²SCAN's. DD-PBE0 is PBE0 with 1/ε∞ of exact exchange, here 0.13. A full shell with a wide gap was tested for a magnetic state only in r²SCAN. There is no spin–orbit coupling, and no thermal or zero-point term. A cell's highest filled and lowest empty Kohn–Sham levels are given where they lie at the guest, shifted for its images, which can put them outside the gap.", "cells": "The film is modelled by 6 periodic cells, with no surface, which were chosen from 10 for a low energy and a wide gap. First a learned NEP potential quenched them from the melt at a median rate of about 0.5 K/ps under 0.3 GPa, and the learned PET-MAD-S 1.6 annealed those. r²SCAN, in an earlier build of our DFT code, then aged each by keeping whichever of over 100 local disturbances lowered it, and r²SCAN+rVV10 relaxed it to zero stress. This record uses 2 of them.", "check_against_measurements": "r²SCAN's barriers of Ag⁺ and Au⁺ are 33% and 23% under tracers' 0.89 and 1.15 eV in bulk glass (Süptitz and Willert, phys. stat. sol. (a), 1975). In the method's main check, which it missed, singly charged ions' barriers in SiO₂ and As₂Se₃ were about a quarter too low.", "known_errors": "Cells' barriers scatter by a median 21% of their mean. A missed chain leaves a barrier too high, and a missed site too low. Searched twice as hard from another seed, 11 barriers under 2.8 eV moved by a mean of 7% (37% at worst). Higher ones are usually too high: 11 moved by a mean of 12% (39% at worst), mostly downwards. The RPA, at r²SCAN's structures, differed from 113 full shells' barriers by a mean of 4%, and VASP's r²SCAN from 14 barriers by 1%. In cells four times as large, 9 barriers at charge +1 moved by a mean of 1.4%, and 3 other saddles weren't found again. Real films have rarer and deeper traps, and other defects, than a few small cells do.", "film_alone": {"atoms_in_a_cell": {"As": 42, "Se": 63}, "density_g_per_cm3": 4.47, "r²SCAN_permittivity_at_Γ_as_a_median_of_three_cells": {"static": 10.57, "optical": 7.47}, "gap_at_Γ_eV": {"r²SCAN": 1.52, "r²SCAN+rVV10": 1.5, "PBEsol": 1.23, "HSE06": 2.0, "DD-PBE0": 2.0}, "flaws_summed_over_these_cells": {"As with 4 bonds": 1, "Se with 3 bonds": 2, "Se with 1 bonds": 1}}, "definitions": "A cell's barrier is the highest top on the lowest chain of hops found that takes the guest from its lowest site to a site at least 10 Å away, and counts from the lowest site. The search, in r²SCAN, pulled the guest from the low sites in many directions, ran elastic bands between some of them, converged the saddles that mattered, and relaxed to both sides of each. The other methods were run only at the first site and r²SCAN's one or two highest tops, so they can miss their own highest. It's that atom's own barrier, with no field and no other defect. The charge is the whole cell's, and the barrier has no correction for its images. The film's strain energy is that of its atoms as they stand, with the guest taken away, over the untouched film. Its lasting change compares the last site with the first, each emptied and relaxed. Two of the film's atoms count as bonded up to 0.33 Å over their covalent radii's sum, unless both are Si, Ge, B or P and they share two or more N, O or C neighbours. A bond is listed as broken or made only if their distance also changes by over 0.5 Å, and a metal's contacts with metals, Si or Ge aren't listed.", "this_charge's_mean_energy_over_the_stablest_at_mid-gap_eV": {"r²SCAN": 0.09, "HSE06": 0.0}, "mean_barrier_eV": {"r²SCAN": 3.15, "r²SCAN+rVV10": 3.14, "PBEsol": 2.71, "HSE06": 3.66, "DD-PBE0": 3.22}, "methods_spread_percent_of_r²SCAN's": 30, "methods_agree_on_the_cells'_order": false, "rates": {"about": "log₁₀ of the rate a second of such a move, from each method's mean barrier, with an assumed prefactor of 10¹³ a second, no field, and the film and the charge unchanged. An error of 0.2 eV is 1.5 powers of ten at 400 °C.", "100 °C": {"r²SCAN": -29.5, "r²SCAN+rVV10": -29.4, "PBEsol": -23.6, "HSE06": -36.4, "DD-PBE0": -30.5, "r²SCAN's_slowest_and_fastest_cells": [-31.5, -27.6]}, "400 °C": {"r²SCAN": -10.6, "r²SCAN+rVV10": -10.5, "PBEsol": -7.3, "HSE06": -14.4, "DD-PBE0": -11.1, "r²SCAN's_slowest_and_fastest_cells": [-11.7, -9.5]}}, "by_cell": {"cell 1": {"search": "983 pulls (455 of them drawing together atoms of the film that had lost a bond) and 20 bands met 864 sites and 35 converged saddles, in 70,016 force calls, of which the last 15,623 gained little or nothing. It had gone on from a lower site that was found after it first ended.", "barrier_eV": {"r²SCAN": 3.29, "r²SCAN+rVV10": 3.31, "PBEsol": 2.87, "HSE06": 3.58, "DD-PBE0": 3.28}, "r²SCAN": {"lowest_site": {"film's_bonds_changed": {"broken": {"As–Se": 10, "Se–Se": 3}, "made": {"As–Se": 10, "Se–Se": 1}}, "neighbours_Å": "Se 2.52, Se 2.56, Se 2.62, Se 2.64, Se 2.72, Se 2.73, Se 2.78", "guest's_Bader_charge_e": 1.9, "cell's_moment_μB": 0, "lowest_empty_level": {"over_the_film's_valence_edge_eV": 0.94, "share_on_the_guest": 0.39}, "film's_strain_energy_eV": 3.7, "atoms_within_3.6_Å_of_the_guest_xyz": "Se -1.19 -2.22 0.04; Se 1.45 2.08 -0.34; Se -1.61 1.67 1.21; Se 0.86 -0.48 -2.45; Se 0.51 0.16 2.67; Se 2.28 -1.45 0.37; Se -1.94 0.78 -1.83; As 1.87 2.19 2.01"}, "highest_top": {"distance_from_the_lowest_site_Å": 3.9, "film's_bonds_changed_since_then": {"broken": {"As–Se": 9}, "made": {"As–Se": 10}}, "neighbours_Å": "Se 2.28, Se 2.35, Se 2.53, Se 2.74, As 2.97, Se 3.23", "guest's_Bader_charge_e": 1.73, "cell's_moment_μB": 0, "film's_strain_energy_eV": 6.8, "atoms_within_3.6_Å_of_the_guest_xyz": "Se -2.10 -0.84 0.29; Se 0.66 -0.89 -2.07; Se 1.33 -1.51 1.55; Se -0.71 2.63 -0.24; As 1.22 1.69 2.12; Se 2.63 1.87 0.16; As 3.04 -1.39 -0.13"}, "hops": [{"top_eV": 3.29, "neighbours_at_the_top_Å": "Se 2.28, Se 2.35, Se 2.53, Se 2.74, As 2.97, Se 3.23", "next_site_eV": 1.41, "neighbours_there_Å": "Se 2.30, Se 2.37, Se 2.51, Se 2.71, Se 2.72", "guest_moves_Å": 6.2, "film's_largest_move_Å": 3.3, "lesser_sites_passed": 24}, {"top_eV": 3.0, "top_is": "the highest point of a pull or a band, as no saddle converged", "neighbours_at_the_top_Å": "Se 2.40, Se 2.49, Se 2.50, Se 2.53, Se 2.83, Se 2.84", "next_site_eV": 1.12, "neighbours_there_Å": "Se 2.53, Se 2.53, Se 2.55, Se 2.56, Se 2.65, Se 2.67", "guest_moves_Å": 1.0, "film's_largest_move_Å": 2.2, "lesser_sites_passed": 1}, {"top_eV": 2.92, "top_is": "the highest point of a pull or a band, as no saddle converged", "neighbours_at_the_top_Å": "Se 2.43, Se 2.50, Se 2.53, Se 2.54, Se 2.62, Se 2.90", "next_site_eV": 1.69, "neighbours_there_Å": "Se 2.44, Se 2.47, Se 2.51, Se 2.55, Se 2.57", "guest_moves_Å": 1.9, "film's_largest_move_Å": 2.5}, {"top_eV": 3.22, "top_is": "the highest point of a pull or a band, as no saddle converged", "neighbours_at_the_top_Å": "Se 2.35, Se 2.40, Se 2.55, Se 2.59, As 2.74, Se 2.85", "next_site_eV": 1.0, "neighbours_there_Å": "Se 2.32, Se 2.54, Se 2.58, Se 2.59, Se 2.67, Se 2.83", "guest_moves_Å": 2.7, "film's_largest_move_Å": 3.1, "lesser_sites_passed": 6}, {"top_eV": 2.88, "top_is": "the highest point of a pull or a band, as no saddle converged", "neighbours_at_the_top_Å": "Se 2.48, Se 2.50, Se 2.51, Se 2.57, Se 2.60, Se 2.68", "next_site_eV": 1.06, "neighbours_there_Å": "Se 2.32, Se 2.51, Se 2.56, Se 2.62, Se 2.72, Se 2.80", "guest_moves_Å": 0.4, "film's_largest_move_Å": 1.4, "lesser_sites_passed": 1}, {"top_eV": 2.35, "neighbours_at_the_top_Å": "Se 2.33, Se 2.46, Se 2.51, Se 2.52, As 2.85, Se 3.42", "next_site_eV": 2.24, "neighbours_there_Å": "Se 2.30, Se 2.45, Se 2.47, Se 2.53, As 2.82", "guest_moves_Å": 1.8, "film's_largest_move_Å": 1.5}], "film's_bonds_changed_at_the_end": {"broken": {"As–Se": 20, "Se–Se": 1}, "made": {"As–Se": 19, "Se–Se": 1}}, "lasting_change_in_the_film_eV": -0.41}}, "cell 2": {"search": "344 pulls (57 of them drawing together atoms of the film that had lost a bond) and 10 bands met 301 sites and 23 converged saddles, in 20,874 force calls, of which the last 7,365 gained little or nothing.", "barrier_eV": {"r²SCAN": 3.01, "r²SCAN+rVV10": 2.97, "PBEsol": 2.56, "HSE06": 3.73, "DD-PBE0": 3.16}, "r²SCAN": {"lowest_site": {"film's_bonds_changed": {"broken": {"As–Se": 8, "Se–Se": 1}, "made": {"As–Se": 6, "As–As": 1}}, "neighbours_Å": "Se 2.29, Se 2.49, Se 2.52, Se 2.65, Se 2.73, Se 2.96", "guest's_Bader_charge_e": 1.84, "cell's_moment_μB": 0, "film's_strain_energy_eV": 4.0, "atoms_within_3.6_Å_of_the_guest_xyz": "Se 1.45 -1.52 -0.93; Se 0.70 -0.31 2.37; Se 0.83 2.35 -0.41; Se -2.08 -1.63 0.25; Se -1.44 0.93 -2.12; Se -1.99 1.67 1.41; As -0.03 1.95 2.87; As -2.46 -0.48 2.46"}, "highest_top": {"distance_from_the_lowest_site_Å": 9.6, "film's_bonds_changed_since_then": {"broken": {"As–Se": 14, "As–As": 2}, "made": {"As–Se": 13, "As–As": 2}}, "neighbours_Å": "Se 2.47, Se 2.49, Se 2.58, Se 2.61, As 2.75, Se 2.81, Se 3.48", "guest's_Bader_charge_e": 1.82, "cell's_moment_μB": 0.0, "guest's_Hirshfeld_moment_μB": 0.05, "lowest_empty_level": {"over_the_film's_valence_edge_eV": 0.6, "share_on_the_guest": 0.07}, "film's_strain_energy_eV": 5.47, "atoms_within_3.6_Å_of_the_guest_xyz": "Se -1.31 -0.73 -1.96; Se 0.23 2.39 -0.66; Se 2.06 0.16 1.53; Se -0.71 -1.95 1.59; As 1.68 -1.70 -1.36; Se -2.62 0.44 0.90; As 2.50 2.07 0.06; Se -0.05 1.89 2.92"}, "hops": [{"top_eV": 1.48, "top_is": "the highest point of a pull or a band, as no saddle converged", "neighbours_at_the_top_Å": "Se 2.31, Se 2.50, Se 2.55, Se 2.65, Se 2.69, Se 2.86", "next_site_eV": 0.7, "neighbours_there_Å": "Se 2.29, Se 2.50, Se 2.53, Se 2.66, Se 2.74, Se 2.96", "guest_moves_Å": 0.1, "film's_largest_move_Å": 2.5, "lesser_sites_passed": 2}, {"top_eV": 2.22, "neighbours_at_the_top_Å": "Se 2.30, Se 2.40, Se 2.52, Se 2.79, Se 2.81, As 3.29", "next_site_eV": 1.07, "neighbours_there_Å": "Se 2.29, Se 2.50, Se 2.51, Se 2.51, Se 2.86", "guest_moves_Å": 3.3, "film's_largest_move_Å": 3.4, "lesser_sites_passed": 3}, {"top_eV": 2.16, "neighbours_at_the_top_Å": "Se 2.31, Se 2.38, Se 2.43, Se 2.59", "next_site_eV": 1.23, "neighbours_there_Å": "Se 2.34, Se 2.44, Se 2.52, Se 2.57, Se 2.72, Se 3.18", "guest_moves_Å": 1.1, "film's_largest_move_Å": 1.8, "lesser_sites_passed": 1}, {"top_eV": 2.23, "neighbours_at_the_top_Å": "Se 2.31, Se 2.49, Se 2.62, Se 2.66, Se 2.69, As 3.02", "next_site_eV": 1.28, "neighbours_there_Å": "Se 2.45, Se 2.50, Se 2.55, Se 2.62, Se 2.63, Se 2.98, As 3.13", "guest_moves_Å": 3.7, "film's_largest_move_Å": 3.6, "lesser_sites_passed": 10}, {"top_eV": 3.01, "top_is": "the highest point of a pull or a band, as no saddle converged", "neighbours_at_the_top_Å": "Se 2.47, Se 2.49, Se 2.58, Se 2.61, As 2.75, Se 2.81, Se 3.48", "next_site_eV": 0.84, "neighbours_there_Å": "Se 2.48, Se 2.50, Se 2.52, Se 2.72, As 2.72, Se 2.76, Se 2.83", "guest_moves_Å": 2.3, "film's_largest_move_Å": 2.1, "lesser_sites_passed": 1}, {"top_eV": 2.57, "top_is": "the highest point of a pull or a band, as no saddle converged", "neighbours_at_the_top_Å": "Se 2.43, Se 2.47, Se 2.48, As 2.63, Se 2.68, As 3.10", "next_site_eV": 2.34, "neighbours_there_Å": "Se 2.48, Se 2.50, Se 2.58, As 2.62, Se 2.78, Se 2.86, Se 3.01, As 3.12", "guest_moves_Å": 1.9, "film's_largest_move_Å": 2.7, "lesser_sites_passed": 2}], "film's_bonds_changed_at_the_end": {"broken": {"As–Se": 16, "As–As": 2}, "made": {"As–Se": 15, "As–As": 2, "Se–Se": 1}}, "lasting_change_in_the_film_eV": 1.13}}}, "doubts": ["Some of these results are doubtful; see the notes after them."], "notes_on_the_results": {"doubts": ["At the lowest site in cell 1, the guest binds to or undoes a flaw of the cell's own (As with 4 bonds, Se with 3 bonds), which may hold some of the charge, and may be rarer in a real film.", "In the single step over the highest top in cell 1, one of the film's atoms moves 2.2 Å, and the guest only 0.4 Å. That may be what frees the guest, or a lower chain may avoid it.", "At the highest top in cell 2, the state in HSE06 has opposite spins on different atoms, but the structure was found without spin.", "The highest top in cell 2 is the highest point of a pull or a band, as no saddle converged, so it's rough.", "At the lowest site in cell 2, the guest binds to or undoes a flaw of the cell's own (Se with 1 bonds), which may hold some of the charge, and may be rarer in a real film.", "In cell 2 the guest leaves the film damaged, so a lower way probably exists, which may be a collective one."]}, "run_times": ["further relaxations at one charge, in r²SCAN at the searches' cutoff, in our DFT code, 2 runs (106 atoms): 182 s each on one H100.", "a stretch of the search for hops, in r²SCAN at the searches' cutoff, in our DFT code, 7 runs (106 atoms): 356 to 3,093 s each on one H100.", "searches for saddles and their ends with a learned potential, and not DFT, 6 runs (106 atoms): 256 to 1,191 s each on one shared H100.", "bands that could complete a lower chain, in r²SCAN at the searches' cutoff, in our DFT code (106 atoms): 40 s on one H100.", "relaxations of the film with the guest taken out, in r²SCAN at the searches' cutoff, in our DFT code, 3 runs (105 atoms): 506 to 991 s each on 4 vCPUs (AMD EPYC 9755).", "single points in r²SCAN, with the search for lower states, in our DFT code, 9 runs (105 to 106 atoms): 365 to 4,138 s each on 8 vCPUs (AMD EPYC 9755).", "single points in r²SCAN, then r²SCAN+rVV10, then PBEsol, with the search for lower states, in our DFT code, 5 runs (106 atoms): 612 to 1,960 s each on 8 vCPUs (AMD EPYC 9755).", "single points in HSE06, then DD-PBE0, with the search for lower states, in our DFT code, 5 runs (106 atoms): 55 to 91 s each on one H100."]}